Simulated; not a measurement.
{"formula": "La2MgTiO6", "space_group": "P2_1/c", "property": "effective masses", "method": {"name": "r²SCAN without spin–orbit coupling or phonons, as the bare bands' conductivity masses, averaged over each edge's carriers at 300 K", "program": "The DFT code and BoltzTraP2 26.3.1", "known_error": "We have no test on bands as narrow as its electrons', whose masses depend strongly on the functional, and whose real carriers often hop as small polarons, while in our tests the holes' masses of nine semiconductors were 13% off HSE06's."}, "notes": ["A carrier's mass is the harmonic mean over directions.", "The distance to the next band is the least at one k-point, among the states within 0.1 eV of the edge.", "The remaining notes are on the crystal's structure and ground state.", "In a wide-gap oxide of Ti, V, Nb, Ta, Mo or W, the gap in r²SCAN is typically 0 to 15% below the measured edge of absorption, by our tests."], "structure": {"cell": {"a": 5.558, "b": 5.588, "c": 9.624, "beta": 125.19}, "sites": [["La", "4e", 0.2562, 0.0323, 0.7495], ["Mg", "2a", 0, 0, 0], ["Ti", "2d", 0.5, 0, 0.5], ["O", "4e", 0.1795, 0.0172, 0.257], ["O", "4e", 0.2632, 0.7084, 0.0403], ["O", "4e", 0.3342, 0.221, 0.042]], "relaxed_in": "r²SCAN", "starting_structure": "a measured one from the Crystallography Open Database"}, "values": {"electron_mass_mₑ": 3.1, "electron_masses_by_direction_mₑ": {"along b": 2.1, "at 14° from c": 3.6, "at 14° from the normal to the bc plane": 4.2}, "electron_density_of_states_mass_mₑ": 2.9, "effective_density_of_conduction_states_at_300_K_per_cm3": 1.2e+20, "conduction_bottom_at": "Γ", "distance_to_the_next_conduction_band_eV": 0.0, "hole_mass_mₑ": 2.3, "hole_masses_by_direction_mₑ": {"along b": 1.2, "at 3° from the normal to the ab plane": 2.9, "at 3° from a": 8.0}, "hole_density_of_states_mass_mₑ": 3.2, "effective_density_of_valence_states_at_300_K_per_cm3": 1.5e+20, "valence_top_at": "Γ", "distance_to_the_next_valence_band_eV": 0.0}, "ground_state": {"method": "r²SCAN", "program": "dft", "energy_above_hull_meV_per_atom": 0, "magnetic_order": "none"}, "run_times": {"this_property": ["r²SCAN single point with band energies, 5 runs (20 atoms, 36 k-points): from 6 s (bands at 67 k-points) to 43 s (bands at 320 k-points) on 16 vCPUs (AMD EPYC), summing to 2.4 min.", "r²SCAN single point with band energies (20 atoms, 36 k-points, bands at 9 k-points): 11 s on 4 vCPUs (AMD EPYC).", "BoltzTraP2, band interpolation and Boltzmann transport (20 atoms, 12 bands, 597 irreducible k-points): 21 s on 4 vCPUs (Intel Xeon).", "Together these used 41 vCPU-minutes."]}}